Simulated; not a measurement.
{"material": "amorphous SiO₂/largely crystalline HfO₂ with an oxide layer of 75% Ta and 25% Lu", "family": "dipole layers between amorphous silica and largely crystalline hafnia", "design": {"dopant": "Lu", "codopant": "Ta", "share": 75}, "added_cations_1e14_per_cm2": {"Lu": 1.81, "Ta": 5.44}, "method": "Learned potentials made this structure. NEP89 quenched the two films, and PET-MAD relaxed them, and then, with every mass set to 25 u, melted the middle of the stack at 5000 K, held it at 3200 K for 4.5 ps, cooled it to 1400 K in 9 ps and then to 100 K, and relaxed it. r²SCAN at 500 eV (PAW, Γ point, dipole correction) then relaxed it for up to 12 steps, towards 0.12 eV/Å. Atoms tagged 0 stayed where the potentials put them, and those tagged 2 moved as one body. The undoped stacks' and crystalline oxides' values were calculated beforehand in the DFT code, with the same PAW files. A threshold shift is the vacuum step of a blank, which is the same stack with a layer of HfO₂, less this stack's.", "check_against_measurements": "This method missed its check: for six elements, differences between mean shifts were 0.32 V off, where 0.25 was allowed and predicting no change gives 0.44. That supports a large change's direction, and not its size. The other quantities are unchecked. No measured shift was compared for Lu.", "limits": "There is no silicon channel, gate metal or fixed charge, and the layer was put at the interface by hand. The potentials have no explicit long-range electrostatics. PET-MAD's energies favour large dipoles more than r²SCAN's do, so it probably exaggerates differences between layers. The slab's free faces can set its gap. The melt's height is fixed by an assumed volume for each oxide, which the added thickness mostly repeats.", "note": "This is one small glass. Its step scatters from glass to glass by 0.6 to 1.2 V, depending on the layer, so only the mean of many is a prediction. A state's shares are as the DFT code divides it among the atoms, and another division would give other shares.", "zero_of_the_shifts": "The blank only adds HfO₂ to HfO₂, which should shift nothing, yet its vacuum step lies 0.26 ± 0.05 V from that of the stack with no layer, for an unknown cause. So the zero of these shifts is unsure by about that much, and those from the blank were mostly more negative than the measured ones.", "threshold_shift_of_all_cells_V": {"mean": 0.035, "standard_error": 0.078, "cells": 127, "mean_from_the_stack_with_no_layer": 0.296}, "r2SCAN": {"vacuum_step_hafnia_less_silica_eV": -2.589, "slab_gap_eV": 2.949, "highest_filled_state_shares": {"Si": 0.05, "O": 0.95, "Hf": 0.0, "Lu": 0.0, "Ta": 0.0}, "lowest_empty_state_shares": {"Si": 0.0, "O": 0.39, "Hf": 0.26, "Lu": 0.01, "Ta": 0.34}, "threshold_shift_V": 0.794, "largest_force_left_eV_per_angstrom": 0.078, "dopants": {"Lu": {"effective_coordination_number": 5.63, "oxygen_bond_angstrom": 2.224, "share_of_its_oxygens_on_Si": 0.25, "share_of_its_oxygens_on_Hf": 0.83}, "Ta": {"effective_coordination_number": 4.38, "oxygen_bond_angstrom": 1.895, "share_of_its_oxygens_on_Si": 0.35, "share_of_its_oxygens_on_Hf": 0.58}}, "Si_O_Si_bridges": 43, "oxygens_on_one_Si": 11, "O_O_bonds": 0}, "structure_from_the_learned_potentials": {"cell_angstrom": [10.5, 10.5, 30.0], "elements": "Si O O Si O O Si O O O O O O O O O O O Si Si O Si O O O O Si Si O O Si O O Si Si O Si O Si Si O O O O Si Si O O O O O O O Si Si O O O Si Si Si O O Si O O O Si O O O Si O O O O Hf O O O O Hf O O O O Hf O O O O O O Hf O Hf O O Hf O O O O Hf Hf Hf Hf Hf O Hf Hf Hf Hf O Hf Hf Hf O Hf O O O O Hf O Hf O O O O O O O O O O Hf O O Hf O Hf O O O O O Lu O Ta Ta O O Lu O O O O O O O Ta Ta Ta O O O O O Ta", "tags": "00100110100011011001000010011011101100100111100001101101110010010111010111121121111211222212122221221222112121112122112211122111221212221122211211111111111111111111111111", "positions_angstrom": [[9.808, 4.388, 6.278], [6.827, 3.411, 8.072], [9.667, 6.138, 12.195], [0.954, 9.727, 6.725], [6.502, 7.398, 5.729], [4.916, 6.884, 10.261], [2.972, 4.506, 9.514], [2.878, 5.903, 8.634], [8.452, 7.412, 10.063], [0.759, 0.532, 5.74], [5.803, 4.938, 6.281], [9.678, 7.114, 7.733], [7.922, 3.998, 19.918], [3.039, 1.812, 12.095], [9.866, 4.404, 7.893], [3.077, 8.389, 9.412], [7.498, 0.238, 11.798], [4.779, 7.23, 7.566], [6.358, 0.833, 6.713], [9.067, 10.295, 11.412], [8.28, 4.0, 5.884], [10.03, 7.358, 6.17], [0.396, 3.266, 5.785], [7.738, 0.859, 7.612], [6.116, 4.241, 10.653], [0.888, 8.255, 6.044], [6.811, 3.658, 6.475], [9.85, 7.307, 10.961], [2.346, 9.949, 11.358], [4.859, 0.7, 7.429], [10.496, 4.594, 9.389], [2.688, 7.355, 11.814], [6.126, 2.261, 12.491], [3.263, 0.778, 7.864], [5.82, 3.31, 9.335], [3.368, 4.889, 11.07], [3.914, 7.117, 8.91], [10.159, 9.804, 7.747], [6.186, 1.04, 11.316], [6.037, 6.415, 6.925], [4.265, 3.652, 8.891], [8.588, 1.708, 14.01], [6.174, 1.825, 9.905], [1.495, 3.865, 9.398], [10.048, 1.927, 13.39], [0.844, 1.93, 6.59], [7.196, 6.24, 8.083], [6.655, 10.052, 5.732], [10.175, 5.834, 5.603], [0.658, 1.608, 14.58], [9.5, 3.918, 10.524], [2.39, 1.992, 7.153], [0.131, 6.079, 9.933], [4.593, 9.059, 14.223], [7.415, 8.677, 6.127], [9.281, 8.772, 11.876], [10.247, 3.494, 12.97], [3.19, 1.026, 9.45], [9.21, 0.554, 8.259], [8.287, 7.394, 8.501], [3.34, 0.674, 11.024], [6.299, 2.237, 5.869], [8.869, 8.301, 5.482], [2.135, 8.493, 10.745], [10.222, 1.77, 7.79], [7.836, 4.337, 12.604], [4.876, 0.12, 11.259], [6.353, 3.892, 12.224], [7.6, 8.695, 7.769], [9.1, 0.261, 9.841], [2.43, 9.941, 7.393], [9.368, 4.534, 12.041], [3.196, 4.289, 18.453], [7.971, 9.811, 14.9], [2.62, 8.232, 17.44], [6.204, 9.028, 24.507], [4.515, 7.879, 20.455], [2.626, 4.997, 20.912], [2.706, 9.031, 24.508], [3.732, 2.809, 15.242], [9.877, 5.47, 20.842], [7.956, 9.503, 19.971], [2.736, 0.008, 20.918], [4.451, 6.625, 22.504], [3.616, 5.522, 16.023], [4.538, 9.389, 19.175], [4.449, 2.628, 24.08], [9.703, 6.589, 24.465], [0.953, 9.35, 22.695], [2.703, 3.776, 24.518], [0.127, 9.808, 16.115], [6.2, 1.335, 24.451], [4.437, 6.435, 19.089], [2.703, 10.465, 22.975], [0.945, 1.38, 22.495], [6.205, 10.466, 22.978], [4.449, 1.375, 22.495], [8.488, 4.116, 16.865], [9.704, 10.47, 22.981], [9.704, 9.033, 24.513], [6.493, 5.851, 15.645], [4.454, 9.348, 22.689], [7.953, 1.379, 22.499], [4.455, 7.882, 24.085], [3.389, 2.608, 17.225], [4.415, 4.481, 20.133], [0.95, 2.628, 24.085], [2.953, 6.322, 17.689], [6.198, 3.776, 24.508], [0.717, 7.074, 20.439], [7.928, 6.203, 20.339], [5.101, 4.368, 15.292], [7.956, 7.882, 24.086], [6.082, 5.419, 20.916], [6.201, 5.216, 22.984], [2.702, 5.217, 22.991], [3.809, 9.738, 17.213], [10.098, 0.842, 12.178], [0.954, 7.884, 24.09], [9.701, 1.337, 24.456], [3.123, 9.669, 14.111], [6.534, 0.82, 16.362], [9.172, 1.583, 16.781], [9.703, 5.219, 22.992], [7.956, 6.628, 22.503], [1.019, 0.922, 20.321], [7.631, 6.367, 18.362], [2.406, 2.286, 19.903], [7.954, 4.102, 22.698], [7.957, 9.35, 22.693], [9.484, 0.158, 20.849], [2.703, 6.589, 24.461], [0.665, 0.411, 18.464], [2.699, 1.334, 24.446], [0.952, 4.103, 22.703], [6.206, 6.586, 24.456], [7.222, 2.49, 17.183], [6.709, 7.959, 20.413], [4.448, 4.099, 22.693], [7.951, 2.63, 24.085], [9.7, 3.779, 24.517], [4.472, 0.917, 20.196], [2.527, 7.858, 20.586], [0.949, 6.63, 22.507], [6.284, 0.084, 20.864], [2.562, 0.74, 16.428], [5.543, 10.396, 13.842], [1.185, 4.003, 19.457], [9.384, 7.954, 20.206], [8.944, 9.143, 16.285], [4.262, 6.378, 11.927], [5.436, 3.541, 17.235], [1.141, 6.089, 18.716], [2.729, 1.208, 14.071], [9.161, 7.264, 16.045], [4.859, 7.705, 13.289], [10.157, 2.605, 20.283], [7.707, 1.462, 19.042], [1.283, 2.88, 17.363], [5.279, 2.738, 20.216], [6.597, 2.903, 15.059], [8.001, 5.866, 16.649], [8.303, 2.353, 20.531], [6.915, 1.014, 14.518], [5.252, 4.816, 13.09], [0.606, 8.289, 10.479], [8.188, 9.368, 17.992], [4.334, 1.126, 18.18], [4.912, 8.866, 15.83], [0.465, 1.217, 16.737]]}, "structure_after_r2SCAN": {"cell_angstrom": [10.5, 10.5, 30.0], "elements": "Si O O Si O O Si O O O O O O O O O O O Si Si O Si O O O O Si Si O O Si O O Si Si O Si O Si Si O O O O Si Si O O O O O O O Si Si O O O Si Si Si O O Si O O O Si O O O Si O O O O Hf O O O O Hf O O O O Hf O O O O O O Hf O Hf O O Hf O O O O Hf Hf Hf Hf Hf O Hf Hf Hf Hf O Hf Hf Hf O Hf O O O O Hf O Hf O O O O O O O O O O Hf O O Hf O Hf O O O O O Lu O Ta Ta O O Lu O O O O O O O Ta Ta Ta O O O O O Ta", "tags": "00100110100011011001000010011011101100100111100001101101110010010111010111121121111211222212122221221222112121112122112211122111221212221122211211111111111111111111111111", "positions_angstrom": [[9.808, 4.388, 6.278], [6.827, 3.411, 8.072], [9.675, 6.123, 12.168], [0.954, 9.727, 6.725], [6.502, 7.398, 5.729], [4.92, 6.838, 10.241], [2.958, 4.495, 9.49], [2.878, 5.903, 8.634], [8.466, 7.396, 10.06], [0.759, 0.532, 5.74], [5.803, 4.938, 6.281], [9.678, 7.114, 7.733], [7.761, 3.69, 19.462], [3.167, 1.74, 12.076], [9.866, 4.404, 7.893], [3.087, 8.387, 9.452], [7.488, 0.234, 11.799], [4.779, 7.23, 7.566], [6.358, 0.833, 6.713], [9.058, 10.265, 11.386], [8.28, 4.0, 5.884], [10.03, 7.358, 6.17], [0.396, 3.266, 5.785], [7.738, 0.859, 7.612], [6.143, 4.23, 10.624], [0.888, 8.255, 6.044], [6.811, 3.658, 6.475], [9.864, 7.299, 10.954], [2.469, 9.868, 11.515], [4.859, 0.7, 7.429], [10.499, 4.607, 9.373], [2.702, 7.271, 11.839], [6.119, 2.207, 12.39], [3.263, 0.778, 7.864], [5.816, 3.313, 9.309], [3.348, 4.84, 11.049], [3.914, 7.117, 8.91], [10.159, 9.804, 7.747], [6.196, 0.996, 11.2], [6.037, 6.415, 6.925], [4.265, 3.652, 8.891], [8.573, 1.729, 13.896], [6.175, 1.816, 9.831], [1.484, 3.855, 9.379], [10.042, 1.916, 13.284], [0.844, 1.93, 6.59], [7.196, 6.24, 8.083], [6.655, 10.052, 5.732], [10.175, 5.834, 5.603], [0.659, 1.512, 14.42], [9.474, 3.939, 10.484], [2.39, 1.992, 7.153], [0.164, 6.092, 9.921], [4.76, 8.899, 14.226], [7.415, 8.677, 6.127], [9.262, 8.755, 11.863], [10.269, 3.486, 12.899], [3.126, 0.974, 9.455], [9.21, 0.554, 8.259], [8.287, 7.394, 8.501], [3.399, 0.604, 10.995], [6.299, 2.237, 5.869], [8.869, 8.301, 5.482], [2.175, 8.444, 10.81], [10.222, 1.77, 7.79], [7.84, 4.307, 12.586], [4.936, 0.024, 11.09], [6.368, 3.85, 12.183], [7.6, 8.695, 7.769], [9.042, 0.224, 9.823], [2.43, 9.941, 7.393], [9.365, 4.529, 12.005], [3.018, 4.118, 18.133], [7.834, 9.731, 14.459], [2.546, 8.04, 17.12], [6.057, 8.787, 24.149], [4.375, 7.665, 20.092], [2.497, 4.734, 20.564], [2.559, 8.79, 24.151], [3.616, 2.599, 15.086], [9.725, 5.223, 20.482], [7.81, 9.279, 19.582], [2.586, -0.23, 20.571], [4.303, 6.384, 22.146], [3.414, 5.39, 15.699], [4.381, 9.167, 18.852], [4.302, 2.386, 23.723], [9.555, 6.348, 24.108], [0.805, 9.109, 22.338], [2.555, 3.535, 24.16], [-0.084, 9.676, 15.741], [6.053, 1.094, 24.094], [4.322, 6.218, 18.741], [2.556, 10.224, 22.617], [0.798, 1.139, 22.138], [6.057, 10.225, 22.621], [4.301, 1.134, 22.137], [8.374, 4.007, 16.491], [9.556, 10.228, 22.624], [9.557, 8.792, 24.155], [6.27, 5.732, 15.462], [4.306, 9.107, 22.332], [7.806, 1.138, 22.141], [4.307, 7.64, 23.727], [3.232, 2.367, 17.054], [4.295, 4.265, 19.753], [0.803, 2.386, 23.728], [2.781, 6.137, 17.384], [6.05, 3.535, 24.15], [0.552, 6.854, 20.082], [7.779, 5.976, 19.978], [4.926, 4.212, 15.149], [7.808, 7.641, 23.728], [5.973, 5.162, 20.561], [6.054, 4.975, 22.626], [2.554, 4.976, 22.633], [3.735, 9.521, 16.797], [10.107, 0.83, 12.079], [0.806, 7.643, 23.732], [9.553, 1.096, 24.098], [3.234, 9.386, 14.542], [6.574, 0.728, 16.081], [9.066, 1.513, 16.594], [9.555, 4.978, 22.634], [7.809, 6.387, 22.145], [0.883, 0.684, 19.966], [7.561, 6.212, 18.034], [2.294, 1.998, 19.422], [7.806, 3.861, 22.34], [7.809, 9.109, 22.335], [9.336, -0.067, 20.511], [2.556, 6.348, 24.104], [0.477, 0.12, 18.163], [2.551, 1.093, 24.088], [0.804, 3.862, 22.346], [6.058, 6.345, 24.098], [7.13, 2.407, 16.965], [6.568, 7.733, 20.059], [4.301, 3.858, 22.335], [7.804, 2.389, 23.727], [9.553, 3.538, 24.16], [4.33, 0.66, 19.823], [2.369, 7.599, 20.212], [0.801, 6.389, 22.15], [6.13, -0.157, 20.526], [2.386, 0.58, 16.26], [5.351, 10.376, 13.703], [1.018, 3.795, 19.114], [9.238, 7.75, 19.873], [8.736, 9.0, 15.872], [4.284, 6.295, 11.892], [5.289, 3.409, 17.073], [0.947, 5.871, 18.359], [2.738, 0.931, 13.976], [8.967, 7.139, 15.577], [4.952, 7.637, 13.196], [10.032, 2.367, 19.952], [7.585, 1.134, 18.745], [1.102, 2.7, 17.119], [5.108, 2.502, 19.856], [6.483, 2.833, 14.872], [7.866, 5.749, 16.297], [8.179, 2.079, 20.187], [6.864, 0.982, 14.234], [5.231, 4.727, 13.011], [0.641, 8.3, 10.547], [8.056, 9.136, 17.62], [4.328, 0.866, 17.807], [5.247, 8.655, 15.768], [0.317, 1.034, 16.485]]}, "run_times": ["melt and quench of 2 cells with the learned potential PET-MAD, 64 runs (170 atoms): 3,289 to 6,056 s each on 4 vCPUs (AMD EPYC, Intel Xeon).", "r²SCAN relaxation, 127 runs (170 atoms): 133 to 1,243 s each on 16 vCPUs (AMD EPYC, Intel Xeon).", "HSE06 single point, 4 runs (170 atoms): 658 to 1,104 s each on 16 vCPUs (AMD EPYC, Intel Xeon)."]}